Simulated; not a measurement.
{"formula": "FeSi4As4", "space_group": "P1", "property": "Bader charges", "method": {"name": "r²SCAN, with Bader's analysis of the density", "program": "our DFT code", "known_error": "In our tests on over 100 crystals, our DFT code's and VASP's mean charges of an element differed by 0.01 e in the median, and by about 0.3 e at most, in perchlorates, where our DFT code's match a calculation with all the electrons."}, "notes": ["Sites are numbered by element in the order of the structure's list, and are given only where an element's atoms differ by 0.05 e or more.", "A Bader charge is not an oxidation state: in a salt it's usually smaller, and in an alloy it also counts how the atoms share the space.", "Our own script averages the atoms' charges, and gives any maximum of the density on a bond between two like atoms of a non-metal or metalloid to those atoms.", "The remaining notes are on the crystal's structure and ground state.", "r²SCAN puts the magnetic metals Cr, Fe and Co too low in energy beside many of their compounds, so one that has been made can seem unstable, most of all where that element is among its competing phases.", "The gap in r²SCAN is typically 20 to 30% too narrow, by our tests."], "values": {"mean_charges_e": {"Fe": -0.05, "Si": 0.99, "As": -0.97}, "charges_of_unlike_sites_e": {"Si1": 1.29, "Si2": 0.87, "Si3": 0.87, "Si4": 0.92, "As1": -0.94, "As2": -0.88, "As3": -0.83, "As4": -1.25}, "mean_basin_volumes_Å3": {"Fe": 12.7, "Si": 13.6, "As": 23.6}}, "structure": {"cell": {"a": 5.073, "b": 5.781, "c": 6.3, "alpha": 85.16, "beta": 68.42, "gamma": 70.17}, "sites": [["Fe", "1a", 0, 0, 0], ["Si", "1a", 0.2402, 0.3536, 0.4351], ["Si", "1a", 0.3345, 0.6206, 0.8926], ["Si", "1a", 0.6936, 0.7943, 0.2132], ["Si", "1a", 0.8551, 0.98, 0.7082], ["As", "1a", 0.1617, 0.0223, 0.3142], ["As", "1a", 0.3335, 0.2321, 0.7744], ["As", "1a", 0.6372, 0.4163, 0.1194], ["As", "1a", 0.7621, 0.6573, 0.5694]], "relaxed_in": "r²SCAN", "starting_structure": "a calculated one from the Alexandria database"}, "ground_state": {"method": "r²SCAN", "program": "our DFT code", "energy_above_hull_meV_per_atom": 82, "magnetic_order": "none"}, "run_times": {"this_property": ["Our DFT code, r²SCAN single point with Bader charges (9 atoms, 280 k-points): 19 s on 16 vCPUs (AMD EPYC)."]}}